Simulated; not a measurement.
{"formula": "C10H8CdN2O2S2", "space_group": "P2_1/c", "property": "band gap under pressure", "method": {"name": "r²SCAN+rVV10, from cells of slightly less and more volume with the shape and atoms relaxed, at 0 K", "program": "dft", "known_error": "In our tests of r²SCAN on nine mostly stiff crystals without moments, the gap's dE/d ln V was on average 1.0 eV from the measured one and its dE/dP 7 meV per GPa, though a soft crystal's error per GPa can be many times that."}, "notes": ["Its molecules, chains or layers are only weakly bound to one another, so the modulus, and any slope per GPa, is rough.", "The remaining notes are on the crystal's structure and ground state.", "The gap in r²SCAN+rVV10 is typically 20 to 30% too narrow, by our tests."], "structure": {"cell": {"a": 3.757, "b": 18.602, "c": 8.623, "beta": 112.02}, "sites": [["N", "4e", 0.0122, 0.0748, 0.3262], ["H", "4e", 0.1661, 0.7575, 0.0058], ["H", "4e", 0.2554, 0.1625, 0.69], ["H", "4e", 0.3657, 0.0476, 0.5659], ["H", "4e", 0.4753, 0.7275, 0.3063], ["Cd", "2a", 0, 0, 0], ["C", "4e", 0.1195, 0.1541, 0.5563], ["C", "4e", 0.1152, 0.7056, 0.0509], ["C", "4e", 0.1807, 0.0898, 0.492], ["C", "4e", 0.2316, 0.6234, 0.2839], ["C", "4e", 0.2873, 0.6895, 0.2189], ["O", "4e", 0.0876, 0.0118, 0.2762], ["S", "4e", 0.46, 0.6032, 0.4937]], "relaxed_in": "r²SCAN+rVV10", "starting_structure": "a measured one from the Crystallography Open Database"}, "values": {"gap_slope_with_pressure_meV_per_GPa": -148, "gap_slope_with_log_volume_eV": 2.46, "least_direct_gap_slope_with_log_volume_eV": 1.03, "hydrostatic_bulk_modulus_GPa": 16.7}, "ground_state": {"method": "r²SCAN+rVV10", "program": "dft", "energy_above_hull_meV_per_atom": 353, "band_gap_eV": 2.35, "magnetic_order": "none"}, "notes_on_the_results": {"notes": ["With 2% less and more volume (steps of 0.02 in ln V), and the shape and atoms relaxed, the pressure changes by +0.36 and −0.30 GPa, which is a bulk modulus of 16.7 GPa. Each 1% of volume changes a by 0.46%, b by 0.24% and c by 0.36%, and the angles too.", "The r²SCAN+rVV10 gap changes by −49 meV when squeezed and by +49 meV when stretched, so dE/d ln V is 2.46 eV and dE/dP is −147.6 meV per GPa.", "The least direct gap changes by −20 meV when squeezed and by +21 meV when stretched, so its dE/d ln V is 1.03 eV and its dE/dP is −61.9 meV per GPa."]}, "run_times": {"this_property": ["r²SCAN+rVV10 relaxation in a fixed cell, 9 runs (50 atoms, 80 k-points): from 28 s (4 steps) to 2.4 min (9 steps) on 16 vCPUs, summing to 9.8 min.", "r²SCAN+rVV10 single point with band energies, 3 runs (50 atoms, 20 k-points, bands at 34 k-points): 18 to 23 s each on 16 vCPUs (Intel Xeon), summing to 61 s.", "Together these used 2.9 vCPU-hours."]}}